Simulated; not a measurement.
{"formula": "Cs3K3HgCl8", "space_group": "R-3m", "property": "refractive index and optical absorption", "method": {"name": "r²SCAN+rVV10 by independent particles, moved to HSE06's gap, without excitons, local fields, phonons or spin–orbit coupling", "program": "dft", "known_error": "In our tests on 54 crystals with direct gaps over 1.2 eV, it missed the refractive index measured below the gap by 3% on average, while Abbe numbers were about a quarter too high, and absorption near the edge was often only half the measured."}, "notes": ["If p, d or f levels of Hg form a band edge, spin–orbit coupling mixes them, which can brighten a weak or forbidden transition, though not one that parity forbids.", "The onsets rest on HSE06's gap, which is too narrow in such halides, and leave out excitons, which lower a real edge and so take back part of that error. In our tests on five, that gap lay from 1.5 eV under the measured edge of absorption to 0.3 above it.", "The remaining notes are on the crystal's structure and ground state.", "The gap of a halide in r²SCAN+rVV10 is typically 25 to 35% too narrow, by our tests."], "values": {"refractive_index_at_long_wavelengths": 1.6, "electronic_permittivity": 2.57, "refractive_index_at_589_nm": 1.63, "birefringence_at_long_wavelengths": 0.005, "birefringence_at_589_nm": 0.005, "abbe_number": 35, "onset_of_direct_absorption_at_1_per_μm_eV": 4.64, "onset_above_band_gap_eV": 0.51, "onset_of_direct_absorption_at_10_per_μm_eV": 5.05, "direct_absorption_at_589_nm_per_μm": 0, "efficiency_of_an_ideal_solar_cell_0.5_μm_thick_by_direct_absorption_percent": 0.0}, "structure": {"cell": {"a": 8.918, "c": 23.65}, "sites": [["Cs", "9d", 0.5, 0, 0.5], ["K", "9e", 0.5, 0, 0], ["Hg", "3a", 0, 0, 0], ["Cl", "6c", 0, 0, 0.2604], ["Cl", "18h", 0.146, 0.854, 0.0645]], "relaxed_in": "r²SCAN+rVV10", "starting_structure": "a calculated one from the Alexandria database"}, "ground_state": {"method": "r²SCAN+rVV10", "program": "dft", "energy_above_hull_meV_per_atom": 50, "magnetic_order": "none"}, "notes_on_the_results": {"notes": ["Every transition is moved up by 0.86 eV, which makes the least direct gap 4.15 eV, as in HSE06. The band gap in HSE06 is 4.12 eV, and without phonons nothing is absorbed between the two.", "The transition across r²SCAN+rVV10's least direct gap, at Γ, is forbidden or nearly so: its Kane energy 2|p|²/m is under 0.01 eV. The first transition at that point whose mean Kane energy is 1 eV or more lies 0.50 eV higher.", "Direct absorption that is under 1 per μm, but can still matter in a thick piece, begins at the least direct gap of 4.15 eV.", "Up to 11 eV, the mean ε₂, smoothed by 0.1 eV, has 5 peaks, of which the lowest in energy and the most prominent are 1.2 at 5.2 eV, 2.4 at 6.3 eV, 2.1 at 8.3 eV and 2.7 at 9.6 eV."]}, "run_times": {"this_property": ["HSE06 single point with band energies (15 atoms, 16 k-points, bands at 2 k-points): 44 s on 16 vCPUs (Intel Xeon).", "r²SCAN+rVV10 single point with independent-particle optics (15 atoms, 50 k-points, 157 bands, k·p interpolation between the k-points): 94 s on 4 vCPUs (Intel Xeon).", "r²SCAN+rVV10 single point with independent-particle optics (15 atoms, 50 k-points, 1 k-point for the optics, 37 empty bands): 62 s on 4 vCPUs (Intel Xeon).", "Together these used 22 vCPU-minutes."]}}